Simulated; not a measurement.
{"formula": "In3GaBi", "space_group": "P2_1/m", "property": "plasma frequency and Fermi velocity", "method": {"name": "r²SCAN+rVV10", "program": "The DFT code and BoltzTraP2 26.3.1", "known_error": "In our tests on 28 metals, its plasma frequencies missed the measured ones by 13% in the median and were mostly too high, most of all in the magnets Fe and FeSn, at 1.7 and 2.6 times the measured."}, "notes": ["BoltzTraP2 interpolated the bands from 4600 irreducible k-points. The sums over the Fermi surface are at 300 K, without spin–orbit coupling. The plasma frequency is Drude's, unscreened. All electrons are taken to have one mean free path λ, which isn't calculated. Correlations that make electrons heavier are left out."], "caution": "The crystal's structure or ground state is in some doubt; see the notes after the results.", "values": {"plasma_frequency_eV": 4.85, "rms_fermi_velocity_1e5_m_per_s": 8.47, "resistivity_times_mean_free_path_1e-16_ohm_m2": 19.0, "lowest_plasma_frequency_eV": 4.46, "highest_plasma_frequency_eV": 5.29, "resistivity_times_mean_free_path_along_best_axis_1e-16_ohm_m2": 16.3, "resistivity_times_mean_free_path_along_worst_axis_1e-16_ohm_m2": 21.7}, "structure": {"cell": {"a": 7.502, "b": 4.381, "c": 8.404, "beta": 106.06}, "sites": [["In", "2e", 0.097, 0.25, 0.4316], ["In", "2e", 0.3081, 0.25, 0.9489], ["In", "2e", 0.7075, 0.25, 0.7278], ["Ga", "2e", 0.965, 0.25, 0.0782], ["Bi", "2e", 0.6154, 0.25, 0.293]], "relaxed_in": "r²SCAN+rVV10", "starting_structure": "a calculated one from the Alexandria database"}, "ground_state": {"method": "r²SCAN+rVV10", "program": "dft", "energy_above_hull_meV_per_atom": 58, "magnetic_order": "none"}, "notes_on_the_results": {"notes": ["The plasma frequency is 5.29 eV along b, 4.78 along [101] and 4.46 at 8° from [10−1], with a root mean square of 4.85. On their own k-mesh, these sums have 0.33 states per eV and atom at the Fermi level.", "The resistivity times λ is 16.3 × 10⁻¹⁶ Ω m² along b, 19.9 at 5° from [101] and 21.7 at 2° from [10−1], with a harmonic mean of 19.0.", "The remaining notes are on the crystal's structure and ground state.", "Started from a learned potential's guess instead, DFT relaxes the crystal into another form, with space group P2_1/m and 27.51 Å³ per atom, which is 14 meV per atom lower, and which the energy above the hull doesn't count."]}, "run_times": {"this_property": ["r²SCAN+rVV10 single point with band energies, 11 runs (10 atoms, 168 k-points): from 12 s (bands at 215 k-points) to 47 s (bands at 1,533 k-points) on 16 vCPUs (AMD EPYC), summing to 5.1 min.", "BoltzTraP2, band interpolation and Boltzmann transport, 4 runs (10 atoms, 7 bands): from 7 s (84 irreducible k-points) to 18 s (1,600 irreducible k-points) on 4 vCPUs (AMD EPYC), summing to 45 s.", "BoltzTraP2, band interpolation and Boltzmann transport (10 atoms, 7 bands, 4,600 irreducible k-points): 2.3 min on 32 vCPUs (AMD EPYC).", "Together these used 2.7 vCPU-hours."]}}